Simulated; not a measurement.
{"formula": "C24H24N2O8", "space_group": "P-1", "property": "band gap under pressure", "method": {"name": "r²SCAN+rVV10, from cells of slightly less and more volume with the shape and atoms relaxed, at 0 K", "program": "dft", "known_error": "In our tests of r²SCAN on nine mostly stiff crystals without moments, the gap's dE/d ln V was on average 1.0 eV from the measured one and its dE/dP 7 meV per GPa, though a soft crystal's error per GPa can be many times that."}, "notes": ["Its molecules, chains or layers are only weakly bound to one another, so the modulus, and any slope per GPa, is rough.", "The remaining notes are on the crystal's structure and ground state.", "In a crystal of molecules, the gap in r²SCAN+rVV10 was typically 35 to 45% narrower than by G₀W₀ in our tests."], "caution": "Some of these results are doubtful; see the notes after them.", "values": {"gap_slope_with_pressure_meV_per_GPa": null, "gap_slope_with_log_volume_eV": null, "least_direct_gap_slope_with_log_volume_eV": null, "hydrostatic_bulk_modulus_GPa": 9.8}, "structure": {"cell": {"a": 6.838, "b": 7.301, "c": 11.604, "alpha": 92.21, "beta": 83.98, "gamma": 64.09}, "sites": [["C", "2i", 0.0077, 0.1276, 0.2461], ["C", "2i", 0.0558, 0.2233, 0.436], ["C", "2i", 0.0998, 0.6439, 0.3293], ["C", "2i", 0.125, 0.309, 0.6261], ["C", "2i", 0.1386, 0.1625, 0.3192], ["C", "2i", 0.1564, 0.7456, 0.52], ["C", "2i", 0.1907, 0.567, 0.2036], ["C", "2i", 0.202, 0.8478, 0.7117], ["C", "2i", 0.2317, 0.6724, 0.4006], ["C", "2i", 0.2844, 0.7836, 0.5958], ["C", "2i", 0.4039, 0.1011, 0.9921], ["C", "2i", 0.4807, 0.2334, 0.9218], ["H", "2i", 0.07, 0.0777, 0.1549], ["H", "2i", 0.1831, 0.4155, 0.8672], ["H", "2i", 0.2173, 0.5104, 0.9943], ["H", "2i", 0.3011, 0.8766, 0.77], ["H", "2i", 0.3018, 0.1445, 0.2882], ["H", "2i", 0.2824, 0.0744, 0.9489], ["H", "2i", 0.3224, 0.1852, 0.077], ["H", "2i", 0.3627, 0.5187, 0.8668], ["H", "2i", 0.3989, 0.6387, 0.3659], ["H", "2i", 0.3968, 0.7396, 0.0371], ["H", "2i", 0.4476, 0.7618, 0.5613], ["H", "2i", 0.4483, 0.8365, 0.1667], ["O", "2i", 0.0614, 0.6263, 0.1278], ["O", "2i", 0.1871, 0.2535, 0.5071], ["O", "2i", 0.2645, 0.3184, 0.6791], ["O", "2i", 0.392, 0.4507, 0.1823], ["N", "2i", 0.2969, 0.4354, 0.9118]], "relaxed_in": "r²SCAN+rVV10", "starting_structure": "a measured one from the Crystallography Open Database"}, "ground_state": {"method": "r²SCAN+rVV10", "program": "dft", "energy_above_hull_meV_per_atom": 171, "band_gap_eV": 2.53, "magnetic_order": "none"}, "notes_on_the_results": {"notes": ["With 2% less and more volume (steps of 0.02 in ln V), and the shape and atoms relaxed, the pressure changes by +0.24 and −0.15 GPa, which is a bulk modulus of 9.8 GPa. Each 1% of volume changes a by 0.27%, b by 0.67% and c by 0.12%, and the angles too.", "The r²SCAN+rVV10 gap changes by +22 meV when squeezed and by 0 meV when stretched. Those make no single slope. The squeezed side alone gives a dE/d ln V of −1.09 eV and the stretched side 0.01, and neither counts as a result.", "The least direct gap changes by +21 meV when squeezed and by −2 meV when stretched. Those make no single slope. The squeezed side alone gives a dE/d ln V of −1.06 eV and the stretched side −0.11, and neither counts as a result.", "The remaining notes are on the crystal's structure and ground state.", "The crystal's relaxation moved far from the starting structure.", "Its volume ends 9% smaller than in the measured structure from which it began. The calculation leaves out thermal and zero-point expansion."]}, "run_times": {"this_property": ["r²SCAN+rVV10 relaxation in a fixed cell, 11 runs (58 atoms, 80 k-points): from 14 s (1 step) to 2.1 min (11 steps) on 16 vCPUs, summing to 9.0 min.", "r²SCAN+rVV10 single point with band energies, 3 runs (58 atoms, 18 k-points, bands at 46 k-points): 7 to 9 s each on 16 vCPUs (AMD EPYC), summing to 25 s.", "Together these used 2.5 vCPU-hours."]}}